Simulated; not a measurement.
{"formula": "AgFe(CO3)2", "space_group": "R-3", "property": "infrared spectrum", "method": {"name": "r²SCAN+U (U = 2.5 eV on Fe), from the harmonic vibrations at Γ and the Born charges, with those charges from Berry phases, and with the electronic permittivity in HSE06", "program": "dft", "known_error": "In our tests of r²SCAN on 200 measured infrared and Raman lines of 41 crystals, half of the frequencies were within 1.6% and nine in ten within 7%, soft ones worst, but no intensity was compared with a measurement; none of those tests was on a magnet."}, "notes": ["In our tests HSE06's electronic permittivity was 5% below the measured one in MnO, and 7 to 25% below PBEsol+U's in four oxides.", "By symmetry, the optical modes are 4Ag + 4Eg, seen in Raman spectra alone; and 5Au + 5Eu, seen in infrared spectra alone.", "Only a few kinds of bond are examined in naming a mode's motion, so it may also stretch others.", "The magnetic order has less symmetry than the atoms, and the modes are averaged over its domains, so any splitting that it causes is left out.", "The lines are at their harmonic, transverse frequencies. Stability away from Γ wasn't calculated. Intensities are areas, averaged over directions and for a mole of the formula as it's written. A relative one has the largest as 100, and is null where symmetry forbids the line. Brackets give the direction of the field that is absorbed. Only the main shares of the kinetic energy are given.", "The remaining notes are on the crystal's structure and ground state.", "A non-collinear magnetic order, of which none was calculated, may be lower.", "In our tests on oxides, the gap in r²SCAN with a U missed measured ones by 0.5 eV on average, and was about as often too wide as too narrow.", "r²SCAN+U can choose the wrong magnetic order, or give one to a crystal that really has none."], "values": {"infrared_active_lines": 10, "strongest_line_cm-1": 1379, "its_intensity_km_per_mol": 8792, "total_intensity_km_per_mol": 11346, "highest_polar_longitudinal_frequency_cm-1": 1558, "lines": [{"frequency_cm-1": 100, "symmetry": "Eu (⊥ c)", "relative_intensity": 0, "raman_active": false, "kinetic_energy": "Ag 61%, O 22%"}, {"frequency_cm-1": 110, "symmetry": "Au (∥ c)", "relative_intensity": 0, "raman_active": false, "kinetic_energy": "Ag 54%, O 37%"}, {"frequency_cm-1": 172, "symmetry": "Eg", "relative_intensity": null, "raman_active": true, "kinetic_energy": "O 88%", "motion": "shifts CO₃ groups"}, {"frequency_cm-1": 208, "symmetry": "Eu (⊥ c)", "relative_intensity": 5, "raman_active": false, "kinetic_energy": "O 66%, Fe 32%"}, {"frequency_cm-1": 224, "symmetry": "Au (∥ c)", "relative_intensity": 0, "raman_active": false, "kinetic_energy": "O 61%, Fe 32%", "motion": "turns CO₃ groups"}, {"frequency_cm-1": 227, "symmetry": "Ag", "relative_intensity": null, "raman_active": true, "kinetic_energy": "O 93%", "motion": "turns CO₃ groups"}, {"frequency_cm-1": 296, "symmetry": "Eg", "relative_intensity": null, "raman_active": true, "kinetic_energy": "O 95%", "motion": "turns CO₃ groups"}, {"frequency_cm-1": 312, "symmetry": "Eu (⊥ c)", "relative_intensity": 16, "raman_active": false, "kinetic_energy": "O 62%, Fe 35%", "motion": "stretches Fe–O"}, {"frequency_cm-1": 354, "symmetry": "Au (∥ c)", "relative_intensity": 3, "raman_active": false, "kinetic_energy": "O 47%, Fe 45%", "motion": "stretches Fe–O"}, {"frequency_cm-1": 363, "symmetry": "Ag", "relative_intensity": null, "raman_active": true, "kinetic_energy": "O 83%, C 17%", "motion": "shifts CO₃ groups"}, {"frequency_cm-1": 698, "symmetry": "Eg", "relative_intensity": null, "raman_active": true, "kinetic_energy": "O 92%", "motion": "bends CO₃ groups"}, {"frequency_cm-1": 709, "symmetry": "Eu (⊥ c)", "relative_intensity": 1, "raman_active": false, "kinetic_energy": "O 91%", "motion": "bends CO₃ groups"}, {"frequency_cm-1": 828, "symmetry": "Au (∥ c)", "relative_intensity": 2, "raman_active": false, "kinetic_energy": "C 78%, O 22%", "motion": "bends CO₃ groups"}, {"frequency_cm-1": 835, "symmetry": "Ag", "relative_intensity": null, "raman_active": true, "kinetic_energy": "C 76%, O 24%", "motion": "bends CO₃ groups"}, {"frequency_cm-1": 1109, "symmetry": "Au (∥ c)", "relative_intensity": 0, "raman_active": false, "kinetic_energy": "O 100%", "motion": "stretches C–O symmetrically"}, {"frequency_cm-1": 1112, "symmetry": "Ag", "relative_intensity": null, "raman_active": true, "kinetic_energy": "O 100%", "motion": "stretches C–O symmetrically"}, {"frequency_cm-1": 1379, "symmetry": "Eu (⊥ c)", "relative_intensity": 100, "raman_active": false, "kinetic_energy": "C 74%, O 26%", "motion": "stretches C–O antisymmetrically"}, {"frequency_cm-1": 1391, "symmetry": "Eg", "relative_intensity": null, "raman_active": true, "kinetic_energy": "C 74%, O 26%", "motion": "stretches C–O antisymmetrically"}]}, "structure": {"cell": {"a": 4.797, "c": 16.345}, "sites": [["Ag", "3a", 0, 0, 0], ["Fe", "3b", 0, 0, 0.5], ["C", "6c", 0, 0, 0.2366], ["O", "18f", 0.0418, 0.2861, 0.2378]], "relaxed_in": "r²SCAN+U (U = 2.5 eV on Fe)", "starting_structure": "a calculated one from the Alexandria database"}, "ground_state": {"method": "r²SCAN+U", "program": "dft", "energy_above_hull_meV_per_atom": 0, "magnetic_order": "antiferromagnetic"}, "notes_on_the_results": {"notes": ["The Born charges, as means over directions and each element's atoms, are 1.42 for Ag, 4.10 for Fe, 2.77 for C and −1.84 for O. A line's dipole needn't follow from the mean Born charges, since their principal values run from 0.30 to 4.01 for C and from −3.33 to −0.73 for O."]}, "run_times": {"this_property": ["r²SCAN+U finite-difference Γ-point phonons with their ground state (20 atoms, 72 k-points, spin-polarised): 5.5 min on 16 vCPUs (Intel Xeon).", "r²SCAN+U single point with Berry-phase polarisation, 31 runs (20 atoms, 120 k-points, spin-polarised): 12 to 58 s each on 16 vCPUs, summing to 16 min.", "HSE06 single point (20 atoms, 24 k-points, spin-polarised): 44 s on 16 vCPUs (Intel Xeon).", "HSE06 DFPT permittivity and Born charges with their ground state (20 atoms, 24 k-points, further k-points of its own for the field's response, spin-polarised): 5.4 min on 32 vCPUs (Intel Xeon).", "Together these used 8.8 vCPU-hours."]}}